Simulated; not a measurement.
{"formula": "Ti12AuGa3", "space_group": "Pmmm", "property": "electric field gradients and quadrupole couplings", "method": {"name": "r²SCAN", "program": "dft", "known_error": "These runs use the DFT code's usual PAW data, as the ground state did."}, "notes": ["The gradients are for atoms at rest. Vzz is the tensor's principal value of largest size. A coupling is the size of eQVzz/h, for the isotope's tabulated quadrupole moment Q (Stone, IAEA, INDC(NDS)-0833, 2021). A site's number counts its element's sites in the structure's order.", "Spin–orbit coupling is left out, which can move the gradients at and beside Au. In our tests it moved some heavy elements' by next to nothing, and Bi's in Bi₂Se₃ by over half.", "The gradients are those of the magnetic state, whose order, uneven filling of the orbitals or slight distortion can give a site a gradient or an asymmetry that the structure's symmetry forbids. Where it makes a site's atoms differ, the largest is given. An NQR line leaves out the hyperfine field of that order, which would split it."], "caution": "Some of these results are doubtful; see the notes after them.", "values": {"sites": {"Ti1": {"Vzz_1e21_V_per_m2": 3.28, "asymmetry": 0.76, "isotope": "49Ti", "quadrupole_coupling_size_MHz": 19.6, "highest_NQR_line_MHz": 3.94}, "Ti2": {"Vzz_1e21_V_per_m2": 4.13, "asymmetry": 0.01, "isotope": "49Ti", "quadrupole_coupling_size_MHz": 24.7, "highest_NQR_line_MHz": 5.28}, "Ti3": {"Vzz_1e21_V_per_m2": 3.39, "asymmetry": 0.63, "isotope": "49Ti", "quadrupole_coupling_size_MHz": 20.3, "highest_NQR_line_MHz": 4.16}, "Ti4": {"Vzz_1e21_V_per_m2": 3.18, "asymmetry": 0.04, "isotope": "49Ti", "quadrupole_coupling_size_MHz": 19.0, "highest_NQR_line_MHz": 4.06}, "Ti5": {"Vzz_1e21_V_per_m2": 3.09, "asymmetry": 0.38, "isotope": "49Ti", "quadrupole_coupling_size_MHz": 18.4, "highest_NQR_line_MHz": 3.89}, "Au": {"Vzz_1e21_V_per_m2": -1.61, "asymmetry": 0.29, "Vzz_axis": "along b", "isotope": "197Au", "quadrupole_coupling_size_MHz": 21.3, "highest_NQR_line_MHz": 10.8}, "Ga1": {"Vzz_1e21_V_per_m2": -0.35, "asymmetry": 0.7, "isotope": "69Ga", "quadrupole_coupling_size_MHz": 1.44, "highest_NQR_line_MHz": 0.777}, "Ga2": {"Vzz_1e21_V_per_m2": -0.06, "asymmetry": 0.17, "isotope": "69Ga", "quadrupole_coupling_size_MHz": 0.262, "highest_NQR_line_MHz": 0.131}}}, "structure": {"cell": {"a": 5.061, "b": 5.071, "c": 10.139}, "sites": [["Ti", "2i", 0.2515, 0, 0], ["Ti", "2j", 0.249, 0, 0.5], ["Ti", "2r", 0, 0.5, 0.1246], ["Ti", "2r", 0, 0.5, 0.3754], ["Ti", "4v", 0.5, 0.251, 0.2507], ["Au", "1f", 0.5, 0.5, 0], ["Ga", "1h", 0.5, 0.5, 0.5], ["Ga", "2q", 0, 0, 0.2494]], "relaxed_in": "r²SCAN", "starting_structure": "a calculated one from the Alexandria database"}, "ground_state": {"method": "r²SCAN", "program": "dft", "energy_above_hull_meV_per_atom": 0, "magnetic_order": "antiferromagnetic", "kind_of_order_is_decided_in_this_method": false}, "notes_on_the_results": {"notes": ["At Au, a coarser mesh of k-points changes the gradient by 15%.", "By Löwdin's projections in the DFT code, Au's d orbitals hold 9.43 electrons, and dxy + dx²−y² − (dxz + dyz)/2 − dz² is 0.00, with z along the axis of Vzz. These counts move charge from anions to cations, so they compare only between sites with like neighbours, and to about 0.03 electron. A positive imbalance makes Vzz more positive, but uneven p orbitals, which aren't counted, often outweigh it.", "The gradient at Au is less sure than the known error says. Those of linear gold(I) were 11 to 38% too small, and those of square-planar gold(III) up to 1.9 mm/s off, most of all where the measured one is near zero.", "At Ti1, Ti2, Ti3, Ti4, Ti5, Ga1 and Ga2, a coarser mesh of k-points may change the gradient by up to a quarter, or by 0.04 × 10²¹ V/m² where it is small.", "The remaining notes are on the crystal's structure and ground state.", "The magnetic order is undecided, since the lowest states are too close to rank with confidence. DFT often gives a metal weak moments that the real one lacks, so this one's may not be real."]}, "run_times": {"this_property": ["r²SCAN single point with electric field gradients (32 atoms, 192 k-points, spin-polarised): 9.8 min on 16 vCPUs (Intel Xeon).", "r²SCAN single point with electric field gradients on a coarser k-mesh as a check (32 atoms, 108 k-points, spin-polarised): 2.2 min on 16 vCPUs (Intel Xeon).", "r²SCAN single point (32 atoms, 192 k-points, spin-polarised): 5.6 min on 16 vCPUs (AMD EPYC).", "Together these used 4.7 vCPU-hours."]}}